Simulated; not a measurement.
{"formula": "Bi2WO4(TeO3)2", "space_group": "C2/c", "property": "electronic permittivity and Born charges", "method": {"name": "HSE06 perturbation theory, with the ions held, on the structure from r²SCAN+rVV10", "program": "dft", "known_error": "In our tests of HSE06 on 19 crystals without moments, the electronic permittivity was typically 2% from the measured one, and at worst 35% too low."}, "notes": ["The indices and the reflectance, at normal incidence, hold well below the gap and above the vibrations, and the polarisability is by Clausius and Mossotti's relation. A single permittivity is a mean over directions, and the single index and the reflectance follow from the mean electronic permittivity. The principal indices are listed lowest first, and the birefringence is their spread.", "Tensors have x along a and y in the plane of a and b, and a Born tensor is that of the atom at its site's listed position, with a row for each direction of the field. An element's sites are numbered in the structure's order.", "The structure's stability wasn't tested in HSE06.", "The values leave out spin–orbit coupling.", "The remaining notes are on the crystal's structure and ground state.", "Without spin–orbit coupling, a wide gap in r²SCAN+rVV10 of an oxide of Bi is typically within about 10% of the measured edge of absorption.", "With spin–orbit coupling a gap in r²SCAN+rVV10 is usually too narrow, so it needn't be nearer the real one than the gap without."], "caution": "The crystal's structure or ground state is in some doubt; see the notes after the results.", "structure": {"cell": {"a": 12.478, "b": 5.584, "c": 12.224, "beta": 91.19}, "sites": [["Bi", "8f", 0.0921, 0.2443, 0.0463], ["W", "4e", 0, 0.8142, 0.25], ["Te", "8f", 0.1928, 0.2682, 0.3581], ["O", "8f", 0.0021, 0.0961, 0.8998], ["O", "8f", 0.0761, 0.3942, 0.4383], ["O", "8f", 0.1101, 0.3849, 0.7409], ["O", "8f", 0.1156, 0.1096, 0.2453], ["O", "8f", 0.2186, -0.0024, 0.4499]], "relaxed_in": "r²SCAN+rVV10", "starting_structure": "a calculated one from the Materials Project"}, "values": {"electronic_permittivity": 5.02, "refractive_index": 2.24, "principal_refractive_indices": [2.205, 2.218, 2.296], "birefringence": 0.091, "reflectance_below_the_gap": 0.147, "electronic_polarisability_Å3_per_formula_unit": 29.1, "electronic_permittivity_tensor": [[4.86, 0, 0.03], [0, 4.92, 0], [0.03, 0, 5.27]], "born_charges_e": [{"site": "Bi", "mean": 5.02, "tensor": [[4.75, -0.04, -0.14], [-0.07, 5.1, -0.06], [-0.12, -0.35, 5.22]]}, {"site": "W", "mean": 6.64, "tensor": [[6.39, 0, -0.4], [0, 6.05, 0], [0.12, 0, 7.48]]}, {"site": "Te", "mean": 4.24, "tensor": [[4.0, -1.08, 0.62], [-0.89, 4.04, -0.27], [0.4, 0.19, 4.7]]}, {"site": "O1", "mean": -2.86, "tensor": [[-1.48, -0.57, -0.27], [-0.7, -2.25, 0.66], [-0.27, 0.76, -4.85]]}, {"site": "O2", "mean": -2.48, "tensor": [[-3.15, 0.14, 0.61], [0.17, -2.42, -0.97], [1.0, -0.77, -1.88]]}, {"site": "O3", "mean": -2.41, "tensor": [[-3.16, -1.36, 0.24], [-1.66, -2.59, -0.12], [0.03, -0.22, -1.47]]}, {"site": "O4", "mean": -2.41, "tensor": [[-1.96, -0.76, -0.52], [-0.89, -2.1, -0.34], [-1.14, -0.69, -3.16]]}, {"site": "O5", "mean": -2.43, "tensor": [[-2.19, 0.3, -0.34], [-0.19, -2.8, 1.1], [0.04, 1.12, -2.3]]}]}, "ground_state": {"method": "r²SCAN+rVV10", "program": "dft", "energy_above_hull_meV_per_atom": 0, "magnetic_order": "none"}, "notes_on_the_results": {"notes": ["Light that passes straight through the layers has indices of 2.218 and 2.295, which differ by 0.077.", "The remaining notes are on the crystal's structure and ground state.", "The ground state's band edges weren't searched for again with spin–orbit coupling, so its gap with that may be too wide."]}, "run_times": {"this_property": ["HSE06 single point (30 atoms, 9 k-points): 40 s on 16 vCPUs (Intel Xeon).", "HSE06 DFPT permittivity and Born charges with their ground state (30 atoms, 9 k-points, further k-points of its own for the field's response): 4.2 min on 16 vCPUs (Intel Xeon).", "Together these used 78 vCPU-minutes."]}}